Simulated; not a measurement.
{"formula": "MoO2", "space_group": "R3m", "property": "lattice thermal conductivity", "of": {"temperature_K": 300}, "method": {"name": "the phonons' Boltzmann equation with three-phonon, four-phonon and isotope scattering, and wave-like tunnelling between branches, on forces from r²SCAN+U+rVV10", "program": "The DFT code, phono3py 4.13 and FourPhonon 1.3, with our own scripts for the force constants", "known_error": "In our test of r²SCAN+rVV10 near 300 K on 14 crystals of layers or chains, and none of molecules, it was typically a factor of 1.4 from the measured value, and mostly too high."}, "notes": ["The conductivity is a mean over directions, for the perfect lattice as it is at 0 K, whether or not that survives to this temperature.", "The force constants were fitted to the forces in 128 randomly displaced supercells, with Born charges found by perturbation theory with r²SCAN+U.", "Across weak bonds the value is the least sure: in three layered crystals, other random supercells moved it by 11 to 24%, and the ratio of the best direction to the worst by up to 37%.", "The strongest bonds set the cubic forces' share, which says little of a loosely held atom.", "The carriers' medians are weighted by the heat that each mode carries, and that of the free path needn't be the product of the other two. These medians follow whichever modes still carry the heat, so more scattering can raise them.", "The carriers' speed along a direction is only its part that way, and the figures that name no direction are of the mean.", "Branches are counted from the lowest at each wavevector.", "The phonons' mesh has 6,615 wavevectors, and a listed mode's share of the heat is that of all its equivalent wavevectors together. The modes nearest Γ also stand for the longer waves that the mesh misses, so their shares, and those of the lowest frequencies, depend on the mesh.", "The grains' walls are taken to scatter every phonon. The values by axis within one grain include tunnelling.", "An element's sites are numbered in the order in which the structure lists them.", "Wavevectors q are in the reciprocal axes of the conventional cell.", "The remaining notes are on the crystal's structure and ground state.", "In our tests on oxides, the gap in r²SCAN with a U missed measured ones by 0.5 eV on average, and was about as often too wide as too narrow."], "structure": {"cell": {"a": 2.807, "c": 14.768}, "sites": [["Mo", "3a", 0, 0, 0], ["O", "3a", 0, 0, 0.2512], ["O", "3a", 0, 0, 0.4155]], "relaxed_in": "r²SCAN+U+rVV10 (U = 2.7 eV on Mo)", "starting_structure": "a calculated one from the Open Quantum Materials Database"}, "values": {"conductivity_W_per_m_K": 130, "conductivity_by_axis_W_per_m_K": {"a": 200, "b": 200, "c": 4.8}, "isotopically_pure_conductivity_W_per_m_K": 160, "conductivity_in_100_nm_grains_W_per_m_K": 49, "conductivity_by_axis_within_one_100_nm_grain_W_per_m_K": {"a": 73, "b": 73, "c": 1.8}, "frequency_below_which_heat_is_carried_in_100_nm_grains_cm-1": {"50%": 170, "90%": 307}, "percent_of_heat_by_the_lowest_three_branches_in_100_nm_grains": 97, "lattice_thermal_diffusivity_mm2_per_s": 54, "isochoric_heat_capacity_MJ_per_m3_K": 2.51, "heat_carriers": {"median_free_path_nm": 140, "median_speed_km_per_s": 4.9, "median_lifetime_ps": 23, "percent_of_heat_capacity_that_carries_half_the_heat": 3.6}, "heat_carriers_along_the_best_direction": {"median_speed_km_per_s": 4.4, "median_lifetime_ps": 23, "percent_of_heat_capacity_that_carries_half_the_heat": 2.1}, "heat_carriers_along_the_worst_direction": {"median_speed_km_per_s": 1.8, "median_lifetime_ps": 36, "percent_of_heat_capacity_that_carries_half_the_heat": 0.22}, "frequency_below_which_heat_is_carried_cm-1": {"50%": 115, "90%": 272}, "percent_of_heat_by_frequency_cm-1": {"0 to 50": 6, "50 to 100": 35, "100 to 150": 22, "150 to 200": 14, "200 to 250": 10, "250 to 300": 7, "300 to 350": 4, "over 350": 2}, "percent_of_heat_by_branch": {"1": 22, "2": 31, "3": 46, "4": 0, "5": 0, "6": 0, "7 to 9": 1}, "modes_that_carry_the_most_heat": [{"branch": 3, "at": "q = (1/21, 0, 0)", "equivalent_wavevectors": 6, "frequency_cm-1": 58, "speed_km_per_s": 8.8, "lifetime_ps": 300, "percent_of_heat": 5.3}, {"branch": 3, "at": "q = (0, 1/21, 1/5)", "equivalent_wavevectors": 6, "frequency_cm-1": 58, "speed_km_per_s": 8.8, "lifetime_ps": 280, "percent_of_heat": 3.9}, {"branch": 3, "at": "q = (1/21, 0, 1/5)", "equivalent_wavevectors": 6, "frequency_cm-1": 59, "speed_km_per_s": 8.8, "lifetime_ps": 220, "percent_of_heat": 3.0}, {"branch": 3, "at": "q = (0, 1/21, 2/5)", "equivalent_wavevectors": 6, "frequency_cm-1": 58, "speed_km_per_s": 8.7, "lifetime_ps": 170, "percent_of_heat": 1.8}, {"branch": 3, "at": "q = (1/21, 1/21, 1/5)", "equivalent_wavevectors": 12, "frequency_cm-1": 100, "speed_km_per_s": 8.6, "lifetime_ps": 67, "percent_of_heat": 1.4}, {"branch": 3, "at": "q = (1/21, 0, 2/5)", "equivalent_wavevectors": 6, "frequency_cm-1": 60, "speed_km_per_s": 8.7, "lifetime_ps": 130, "percent_of_heat": 1.4}, {"branch": 3, "at": "q = (1/21, 1/21, 2/5)", "equivalent_wavevectors": 12, "frequency_cm-1": 101, "speed_km_per_s": 8.5, "lifetime_ps": 56, "percent_of_heat": 1.0}, {"branch": 2, "at": "q = (1/21, 0, 0)", "equivalent_wavevectors": 6, "frequency_cm-1": 33, "speed_km_per_s": 5.0, "lifetime_ps": 180, "percent_of_heat": 1.0}], "heat_capacity_weighted_anharmonic_linewidth_percent_of_frequency": 0.39, "cubic_forces_at_classical_thermal_displacements_percent_of_harmonic": 10, "four_phonon_percent_of_heat_carrying_phonons_scattering": 1, "tunnelling_percent_of_conductivity": 0}, "ground_state": {"method": "r²SCAN+U+rVV10", "program": "dft", "energy_above_hull_meV_per_atom": 299, "magnetic_order": "none"}, "notes_on_the_results": {"notes": ["The conductivity would be 2% higher without four-phonon scattering, and 26% lower in the relaxation-time approximation.", "Our own correction for the longest sound waves, which phono3py's mesh samples poorly, gives 7% of the conductivity.", "By the fitted force constants, the lowest optical mode at Γ is 476 cm⁻¹, moving the atoms mostly perpendicular to c, with 100% of its kinetic energy on O (51% on O2 and 49% on O1); and the lowest mode of the waves that double the cell, at q = (0, 0, 3/2), is 33 cm⁻¹, moving the atoms mostly perpendicular to c, with 76% of its kinetic energy on Mo and 24% on O (12% on O1 and 12% on O2). Under 40 cm⁻¹ the fit can be off by tens of cm⁻¹, and can hide a weak instability. A mode can be low because its atoms are heavy, so these shares needn't show which atom is held most loosely.", "A separate calculation of its harmonic spectrum, by frozen waves, found no imaginary mode at its own wavevectors.", "The remaining notes are on the crystal's structure and ground state.", "The crystal lies 299 meV per atom above another structure of this formula, one from the Materials Project in space group P4_2/mnm."]}, "run_times": {"this_property": ["Drawing of randomly displaced supercells: 1 s on 4 vCPUs (AMD EPYC).", "r²SCAN+U+rVV10 single point, 40 runs: from 7 s (30 atoms, 24 k-points) to 16 s (30 atoms, 48 k-points) on 16 vCPUs (AMD EPYC), summing to 5.9 min.", "r²SCAN+U+rVV10 single point, 92 runs: from 9 s (18 atoms, 3×3×3 k-mesh) to 24 s (30 atoms, 18 k-points) on 4 vCPUs (AMD EPYC), summing to 26 min.", "r²SCAN+U DFPT permittivity and Born charges with their ground state (3 atoms, 500 k-points, further k-points of its own for the field's response): 13 s on 4 vCPUs (AMD EPYC).", "phono3py and FourPhonon, phonon Boltzmann transport with three-phonon scattering and randomly sampled four-phonon processes, after a fit of force constants to given forces (3 atoms, 6,615 three-phonon q-points): 6.7 min on 16 vCPUs (AMD EPYC).", "Together these used 5.1 vCPU-hours."]}}